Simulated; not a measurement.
{"formula": "Cs2YScTe4", "space_group": "P2/m", "property": "electric field gradients and quadrupole couplings", "method": {"name": "r²SCAN+rVV10", "program": "dft", "known_error": "In our tests on 74 crystals, 83 quadrupole couplings of various elements lay typically 10% from the measured ones, and within 25% four times in five, though small ones can be far off."}, "notes": ["The gradients are for atoms at rest. Vzz is the tensor's principal value of largest size. A coupling is the size of eQVzz/h, for the isotope's tabulated quadrupole moment Q (Stone, IAEA, INDC(NDS)-0833, 2021). A site's number counts its element's sites in the structure's order.", "Spin–orbit coupling is left out, which can move the gradients at and beside Te. In our tests it moved some heavy elements' by next to nothing, and Bi's in Bi₂Se₃ by over half.", "The remaining notes are on the crystal's structure and ground state.", "The gap in r²SCAN+rVV10 is typically 20 to 30% too narrow, by our tests.", "With spin–orbit coupling a gap in r²SCAN+rVV10 is usually too narrow, so it needn't be nearer the real one than the gap without."], "caution": "Some of these results are doubtful; see the notes after them.", "values": {"sites": {"Cs1": {"Vzz_1e21_V_per_m2": -11.2, "asymmetry": 0.07, "isotope": "133Cs", "quadrupole_coupling_size_MHz": 0.926, "highest_NQR_line_MHz": 0.198}, "Cs2": {"Vzz_1e21_V_per_m2": -12.2, "asymmetry": 0.07, "isotope": "133Cs", "quadrupole_coupling_size_MHz": 1.01, "highest_NQR_line_MHz": 0.217}, "Y": {"Vzz_1e21_V_per_m2": -0.68, "asymmetry": 0.92}, "Sc": {"Vzz_1e21_V_per_m2": 0.27, "asymmetry": 0.24, "Vzz_axis": "at 70° to its shortest bond (to Te)", "isotope": "45Sc", "quadrupole_coupling_size_MHz": 1.43, "highest_NQR_line_MHz": 0.304}, "Te1": {"Vzz_1e21_V_per_m2": 5.18, "asymmetry": 0.05}, "Te2": {"Vzz_1e21_V_per_m2": -5.42, "asymmetry": 0.6}}}, "structure": {"cell": {"a": 7.647, "b": 4.41, "c": 9.184, "beta": 106.07}, "sites": [["Cs", "1a", 0, 0, 0], ["Cs", "1e", 0.5, 0.5, 0], ["Y", "1f", 0, 0.5, 0.5], ["Sc", "1g", 0.5, 0, 0.5], ["Te", "2m", 0.24, 0, 0.6891], ["Te", "2n", 0.2819, 0.5, 0.3158]], "relaxed_in": "r²SCAN+rVV10", "starting_structure": "a calculated one from the Alexandria database"}, "ground_state": {"method": "r²SCAN+rVV10", "program": "dft", "energy_above_hull_meV_per_atom": 9, "magnetic_order": "none"}, "notes_on_the_results": {"notes": ["Where the asymmetry is near 1, Vzz's sign and axis say little."]}, "run_times": {"this_property": ["r²SCAN+rVV10 single point with electric field gradients (8 atoms, 140 k-points): 26 s on 4 vCPUs (Intel Xeon)."]}}